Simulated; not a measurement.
{"formula": "DyGa", "space_group": "Cmcm", "property": "electron–phonon coupling and superconductivity", "method": {"name": "An attempt at harmonic phonons and their coupling to the electrons by linear response in r²SCAN, without spin–orbit coupling, and then at the isotropic Eliashberg equations, with an assumed μ* of 0.13, the conventional value (arXiv:cond-mat/9604124), which we take at the phonons' root mean square energy", "program": "our DFT code", "known_error": "In our tests on 39 superconductors it gave 0.3 to 5.5 times the measured transition temperature, and typically 1.3 times, on 20 its λ was typically 1.5 times the value inferred from experiment, and a few metals that hardly superconduct, or don't, got transitions of up to 12 K, but no crystal in those tests has 4f moments."}, "notes": ["Our DFT code relaxed the crystal again in r²SCAN, where its volume is the same. Linear response gave its harmonic phonons and their coupling to the electrons, on a mesh that stands for a supercell 12 Å wide. The electrons' smearing of 0.4 eV, with which the phonons were calculated, can hide a weak charge-density wave. For the sums over the Fermi surface, the phonons and their coupling were interpolated onto a much denser mesh.", "The remaining notes are on the crystal's structure and ground state.", "Dy is calculated as trivalent, with its 4f electrons held in the core, so their moment and levels are left out. Its PAW file is pslibrary's, regenerated with an added f projector that was set by agreement with VASP."], "caution": "Some of these results are doubtful; see the notes after them.", "values": {"electron_phonon_coupling_lambda": null, "superconducting_temperature_without_4f_moments_K": null}, "structure": {"cell": {"a": 4.311, "b": 10.823, "c": 4.051}, "sites": [["Dy", "4c", 0, 0.1391, 0.25], ["Ga", "4c", 0, 0.4254, 0.25]], "relaxed_in": "r²SCAN", "starting_structure": "a measured one from the Crystallography Open Database"}, "ground_state": {"method": "r²SCAN", "program": "our DFT code", "energy_above_hull_meV_per_atom": 0, "magnetic_order_without_4f_moments": "ferromagnetic"}, "notes_on_the_results": {"notes": ["No value is given. The ground state has moments, which a run in PBEsol didn't keep, and this calculation is of the crystal without them.", "The run's numbers follow all the same. They may be far off.", "Coupling: λ = 0.51, with 0.89 states per eV per atom at r²SCAN's Fermi level. The density of states is averaged over much less than 0.1 eV, and a mean over that range differs from it. The phonons that couple have a logarithmic mean of 12.2 meV and a root mean square of 14.1 meV, so λ⟨ω²⟩ = 101 meV². That product goes inversely as the mass of the atoms that move, so it weighs light atoms most, and compares the strength of scattering only between crystals of like masses. The highest phonon is 24.8 meV.", "Phonons under 11.3 meV give half of λ. By wavevector, the 40% of the zone that couples most strongly gives half. The three lowest of the 12 branches give 32%. By the atoms that move, Dy gives 0.29 and Ga gives 0.22.", "Transition: the isotropic Eliashberg equations give 0.97 K with an assumed repulsion of μ* = 0.13 at the phonons' root mean square energy, 1.7 K with 0.10 and 0.50 K with 0.16. McMillan's formula gives 1.1 K, and Allen and Dynes's 1.1 K.", "The anisotropic equations, which let the gap vary over the Fermi surface as it can in a clean crystal, and follow the density of states away from the Fermi level, give 1.4 K. At a quarter of that temperature, the middle 90% of the states at the Fermi level have gaps of 0.12 to 0.28 meV, a spread of 83% of their mean.", "The coupling makes the electrons 1 + λ = 1.51 times as heavy, and with that their heat capacity over the temperature is γ = 6.29 mJ/(mol K²) per formula unit. The bands alone give a plasma energy of E = 3.1 eV and a Fermi speed of v = 0.32 × 10⁶ m/s, in the mean over directions. Without defects, the London penetration depth is then ħc√(1 + λ)/E = 77 nm. Mitrović's fit gives a superconducting gap of Δ = 0.148 meV for the isotropic transition, and so a coherence length of ħv/(πΔ(1 + λ)) = 298 nm.", "With an eighth of the points on the mesh for the Fermi surface, λ comes out within 1%, and the transition within 0.1 K. The full mesh's density of states is within 3% of the converged one. The phonons' own mesh wasn't refined. The phonons were calculated directly at none of the wavevectors that would double the primitive cell, so an instability there could be missed.", "The Fermi level lies on a narrow peak, where the density of states is 29% above its mean over about 0.2 eV either way. The smeared phonons don't feel that peak, and scattering would wash it out, so λ may be too high. The 4f moments of Dy, which would break the pairs and could remove any transition, are left out.", "The remaining notes are on the crystal's structure and ground state.", "DFT often gives a metal weak moments, outside its 4f shells, that the real one lacks, so this one's may not be real. In the real crystal, ordered 4f spins can induce such weak moments, and set their order."]}, "run_times": {"this_property": ["Our DFT code, r²SCAN single point (4 atoms, 120 k-points): 3 s on 4 vCPUs (AMD EPYC 9R45).", "Our DFT code, r²SCAN relaxation (4 atoms, 400 k-points, 4 steps): 3 s on one H100 GPU.", "Our DFT code, r²SCAN relaxation (4 atoms, 2,304 k-points, 3 steps): 7 s on 16 vCPUs (AMD EPYC).", "Our DFT code, r²SCAN DFPT electron–phonon coupling with its ground state, Boltzmann resistivity and Eliashberg equations (4 atoms, 9×9×9 k-mesh, 3×3×3 q-mesh, 20×20×20 fine k- and q-mesh): 6.1 min on 60 vCPUs (Intel Xeon).", "Together these used 6.1 vCPU-hours and 3 s of an H100."]}}